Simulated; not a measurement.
{"formula": "SmOs2", "space_group": "P6_3/mmc", "property": "surface energy and work function", "of": {"face": "(1 0 -1 0)", "termination": "Sm2Os, with 2 Os at 0.76 Å beneath it as cut"}, "method": {"name": "r²SCAN on a slab", "program": "our DFT code", "known_error": "In our r²SCAN tests, work functions were 0.2 eV too low on average and up to 0.7 (37 faces of 16 crystals), and five elements' mean surface energies within 21% of measurement; compounds' are untested."}, "notes": ["The surface stress is rough: in our test on one face of a metal, it went from 0.8 to 1.9 N/m with the mesh and the thickness.", "The cut breaks 33.3 Sm–Os (3.11 to 3.22 Å), 8.3 Os–Os (2.60 Å) and 8.3 Sm–Sm (3.28 Å) bonds per nm², for the two new faces together.", "The slab is bare and stoichiometric. A learned potential (PET-OMat) chose its cut and starting positions, from which r²SCAN relaxed it. A reconstruction may have been missed, and no other thickness was tried.", "The values leave out spin–orbit coupling.", "The remaining notes are on the crystal's structure and ground state.", "Sm is calculated as trivalent, with its 4f electrons held in the core, so their moment and levels are left out. Its PAW file is pslibrary's, regenerated with an added f projector that was set by agreement with VASP.", "The ground state's values with spin–orbit coupling are our DFT code's without it, plus the changes that VASP finds in r²SCAN, since our DFT code can't add it with our PAW files that hold 4f electrons in the core."], "caution": "The crystal's structure or ground state is in some doubt; see the notes after the results.", "values": {"surface_energy_J_per_m2": 2.0, "work_function_eV": 2.89, "tensile_surface_stress_averaged_over_directions_N_per_m": 4.3, "outer_atoms_move_out_from_slab_middle_A": {"Sm": 0.21, "Os": -0.15}}, "structure": {"cell": {"a": 5.298, "c": 9.058}, "sites": [["Sm", "4f", "1/3", "2/3", 0.065], ["Os", "2a", 0, 0, 0], ["Os", "6h", 0.83, 0.66, 0.25]], "relaxed_in": "r²SCAN", "starting_structure": "a calculated one from the Materials Project", "slab": {"atoms": 36, "thickness_A": 13.8, "surface_cell": {"a": 5.3, "b": 9.06, "gamma": 90.0}}}, "ground_state": {"method": "r²SCAN", "program": "our DFT code", "energy_above_hull_meV_per_atom": 0, "magnetic_order_without_4f_moments": "none"}, "notes_on_the_results": {"notes": ["The remaining notes are on the crystal's structure and ground state.", "Learned potentials relaxed some other structures of this formula and put them higher, and DFT didn't calculate them, so one may still be lower."]}, "run_times": {"this_property": ["The learned potential PET-OMat, first guess at the structure, which DFT may not use (12 atoms): 8 s on 4 vCPUs (Intel Xeon).", "The learned potential PET-OMat, screening and relaxations of candidate slabs, 3 runs (at most 112 atoms): from 39 s (1 face) to 2.9 min (12 faces) on 16 vCPUs (Intel Xeon), summing to 4.8 min.", "Our DFT code, r²SCAN relaxation in a fixed cell, 5 runs (cell with vacuum): from 35 s (24 atoms, 49 k-points, 6 steps) to 10 min (72 atoms, 16 k-points, 14 steps) on 16 vCPUs (AMD EPYC), summing to 14 min.", "Our DFT code, r²SCAN single point, 10 runs: from 9 s (12 atoms, 968 k-points) to 4.6 min (72 atoms, 36 k-points, cell with vacuum) on 16 vCPUs, summing to 13 min.", "Together these used 8.6 vCPU-hours.", "These runs were for 5 cuts of its faces together."]}}